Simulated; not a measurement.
{"series": "Guests in place of Ti at the coincidence interface of C54 TiSi2(001) with Ru(0001)", "what_changes": "the guest", "about": "These values are gathered from the members' own records, and the series may have further members that aren't given here. A pair of members is compared in the methods that have both. The methods disagree on it if two put it in opposite orders, each by more than any stated margin, and it's otherwise too close to tell if one is within that margin. Signs are counted likewise. A percentage is null where the mean size is within the margin. Agreement between methods doesn't show that they're right.", "quantities": [{"quantity": "segregation energy, in eV: the guest's lowest form at the interface less its lowest in the bulk, so negative where it's bound", "methods_and_checks": ["r²SCAN relaxations, from a learned potential's search, with the other methods as single points on those structures, scaled to their own lattices. They're at 0 K, with one guest in a small periodic cell. A guest is kept to its named sort of site, in the bulk too, though it may prefer another. In our tests on 6 cases at interfaces, twice the area moved the lowest segregation energy by 0.04 eV on average (8% of the mean size, and at most 0.11 eV), and the change in the work of separation by 0.07 eV on average (8% of the mean size, and at most 0.18 eV). Harder searches on other potentials found a form over 0.05 eV lower, in the bulk or at the interface, in none of 20 random cases, and on the faces in 4 of 20. None of those tests had a compound wire or SiO2. Too few measurements could be compared to pass or fail our segregation energies at interfaces. Against the only one, a loosely measured enthalpy at Al's interface with Al₂O₃, r²SCAN bound the guest too weakly, by 57% of the measured size."], "members": [{"member": "Al in place of Ti", "r²SCAN": -1.84, "PBEsol": -1.77, "RPBE": -1.74}, {"member": "Si in place of Ti", "r²SCAN": -2.65, "PBEsol": -2.47, "RPBE": -2.42}, {"member": "P in place of Ti", "r²SCAN": -2.03, "PBEsol": -2.08, "RPBE": -1.85}, {"member": "S in place of Ti", "r²SCAN": -1.25, "PBEsol": -1.48, "RPBE": -1.29}, {"member": "Cl in place of Ti", "r²SCAN": -1.05, "PBEsol": -1.23, "RPBE": -1.05}, {"member": "Ru in place of Ti", "r²SCAN": -0.38, "PBEsol": -0.32, "RPBE": -0.35}, {"member": "W in place of Ti", "r²SCAN": 0.1, "PBEsol": 0.1, "RPBE": 0.09}], "agreement": {"margin": 0.05, "all methods": {"on_each_member's_sign": {"agree": 7, "disagree": 0}, "on_each_pair's_order": {"agree": 21, "disagree": 0}}, "PBEsol against r²SCAN": {"on_each_member's_sign": {"agree": 7, "disagree": 0}, "on_each_pair's_order": {"agree": 21, "disagree": 0}, "mean_difference": -0.0214, "mean_absolute_difference_as_percent_of_the_mean_size": 8.3, "mean_absolute_difference_in_changes_between_members_as_percent_of_their_mean_size": 14.9}, "RPBE against r²SCAN": {"on_each_member's_sign": {"agree": 7, "disagree": 0}, "on_each_pair's_order": {"agree": 21, "disagree": 0}, "mean_difference": 0.07, "mean_absolute_difference_as_percent_of_the_mean_size": 6.3, "mean_absolute_difference_in_changes_between_members_as_percent_of_their_mean_size": 10.5}}}, {"quantity": "change in the ideal work of separation, in eV for each guest, when the interface is parted into two free faces, with the guest on the face of the wire", "methods_and_checks": ["r²SCAN relaxations, from a learned potential's search, with the other methods as single points on those structures, scaled to their own lattices. They're at 0 K, with one guest in a small periodic cell. A guest is kept to its named sort of site, in the bulk too, though it may prefer another. In our tests on 6 cases at interfaces, twice the area moved the lowest segregation energy by 0.04 eV on average (8% of the mean size, and at most 0.11 eV), and the change in the work of separation by 0.07 eV on average (8% of the mean size, and at most 0.18 eV). Harder searches on other potentials found a form over 0.05 eV lower, in the bulk or at the interface, in none of 20 random cases, and on the faces in 4 of 20. None of those tests had a compound wire or SiO2. This sort missed its lab check, of the sign of a guest's effect on adhesion. With the guest in the lowest form that counted on either face, r²SCAN (in some cases r²SCAN+rVV10) had the right sign in 12 of 13 cases where it lowers a measured adhesion, and in 6 of 11 where it raises one (3 of 11 before we found values on oxides' faces unsound, and stopped counting them). With the guest kept on the wire's face those were 9 of 13 and 9 of 11. Most of the measurements are loose, and a bare face can be far more reactive than a real one."], "members": [{"member": "Al in place of Ti", "note": "The clean TiSi2 parts more easily within itself, so this isn't where the joint would break, and its own atoms may also gain by staying on the other face.", "r²SCAN": -0.28, "PBEsol": -0.34, "RPBE": -0.27}, {"member": "Si in place of Ti", "note": "The clean TiSi2 parts more easily within itself, so this isn't where the joint would break, and its own atoms may also gain by staying on the other face.", "r²SCAN": -0.78, "PBEsol": -0.68, "RPBE": -0.73}, {"member": "P in place of Ti", "note": "The clean TiSi2 parts more easily within itself, so this isn't where the joint would break, and its own atoms may also gain by staying on the other face.", "r²SCAN": -2.74, "PBEsol": -2.07, "RPBE": -2.5}, {"member": "S in place of Ti", "note": "The clean TiSi2 parts more easily within itself, so this isn't where the joint would break, and its own atoms may also gain by staying on the other face.", "r²SCAN": -4.05, "PBEsol": -3.35, "RPBE": -3.68}, {"member": "Cl in place of Ti", "note": "The clean TiSi2 parts more easily within itself, so this isn't where the joint would break, and its own atoms may also gain by staying on the other face.", "r²SCAN": -5.77, "PBEsol": -5.09, "RPBE": -5.57}, {"member": "Ru in place of Ti", "note": "The clean TiSi2 parts more easily within itself, so this isn't where the joint would break, and its own atoms may also gain by staying on the other face.", "r²SCAN": -0.26, "PBEsol": -0.27, "RPBE": -0.26}, {"member": "W in place of Ti", "note": "The clean TiSi2 parts more easily within itself, so this isn't where the joint would break, and its own atoms may also gain by staying on the other face.", "r²SCAN": 0.02, "PBEsol": 0.06, "RPBE": 0.0}], "agreement": {"margin": 0.05, "all methods": {"on_each_member's_sign": {"agree": 6, "disagree": 0, "too_close_to_tell": 1}, "on_each_pair's_order": {"agree": 20, "disagree": 0, "too_close_to_tell": 1}}, "PBEsol against r²SCAN": {"on_each_member's_sign": {"agree": 6, "disagree": 0, "too_close_to_tell": 1}, "on_each_pair's_order": {"agree": 20, "disagree": 0, "too_close_to_tell": 1}, "mean_difference": 0.303, "mean_absolute_difference_as_percent_of_the_mean_size": 16.3, "mean_absolute_difference_in_changes_between_members_as_percent_of_their_mean_size": 15.7}, "RPBE against r²SCAN": {"on_each_member's_sign": {"agree": 6, "disagree": 0, "too_close_to_tell": 1}, "on_each_pair's_order": {"agree": 20, "disagree": 0, "too_close_to_tell": 1}, "mean_difference": 0.121, "mean_absolute_difference_as_percent_of_the_mean_size": 6.4, "mean_absolute_difference_in_changes_between_members_as_percent_of_their_mean_size": 6.7}}}, {"quantity": "change in the ideal work of separation, in eV for each guest, when the interface is parted into two free faces, with the guest on the face of the other material", "methods_and_checks": ["r²SCAN relaxations, from a learned potential's search, with the other methods as single points on those structures, scaled to their own lattices. They're at 0 K, with one guest in a small periodic cell. A guest is kept to its named sort of site, in the bulk too, though it may prefer another. In our tests on 6 cases at interfaces, twice the area moved the lowest segregation energy by 0.04 eV on average (8% of the mean size, and at most 0.11 eV), and the change in the work of separation by 0.07 eV on average (8% of the mean size, and at most 0.18 eV). Harder searches on other potentials found a form over 0.05 eV lower, in the bulk or at the interface, in none of 20 random cases, and on the faces in 4 of 20. None of those tests had a compound wire or SiO2. This sort missed its lab check, of the sign of a guest's effect on adhesion. With the guest in the lowest form that counted on either face, r²SCAN (in some cases r²SCAN+rVV10) had the right sign in 12 of 13 cases where it lowers a measured adhesion, and in 6 of 11 where it raises one (3 of 11 before we found values on oxides' faces unsound, and stopped counting them). With the guest kept on the wire's face those were 9 of 13 and 9 of 11. Most of the measurements are loose, and a bare face can be far more reactive than a real one."], "members": [{"member": "Al in place of Ti", "note": "The clean TiSi2 parts more easily within itself, so this isn't where the joint would break, and its own atoms may also gain by staying on the other face.", "r²SCAN": -0.52, "PBEsol": -0.44, "RPBE": -0.4}, {"member": "Si in place of Ti", "note": "The clean TiSi2 parts more easily within itself, so this isn't where the joint would break, and its own atoms may also gain by staying on the other face.", "r²SCAN": -1.71, "PBEsol": -1.41, "RPBE": -1.49}, {"member": "P in place of Ti", "note": "The clean TiSi2 parts more easily within itself, so this isn't where the joint would break, and its own atoms may also gain by staying on the other face.", "r²SCAN": -3.36, "PBEsol": -2.89, "RPBE": -3.02}, {"member": "S in place of Ti", "note": "The clean TiSi2 parts more easily within itself, so this isn't where the joint would break, and its own atoms may also gain by staying on the other face.", "r²SCAN": -4.43, "PBEsol": -3.94, "RPBE": -3.99}, {"member": "Cl in place of Ti", "note": "The clean TiSi2 parts more easily within itself, so this isn't where the joint would break, and its own atoms may also gain by staying on the other face.", "r²SCAN": -5.45, "PBEsol": -4.97, "RPBE": -5.09}, {"member": "Ru in place of Ti", "note": "The clean TiSi2 parts more easily within itself, so this isn't where the joint would break, and its own atoms may also gain by staying on the other face.", "r²SCAN": 2.81, "PBEsol": 2.95, "RPBE": 2.52}], "agreement": {"margin": 0.05, "all methods": {"on_each_member's_sign": {"agree": 6, "disagree": 0}, "on_each_pair's_order": {"agree": 15, "disagree": 0}}, "PBEsol against r²SCAN": {"on_each_member's_sign": {"agree": 6, "disagree": 0}, "on_each_pair's_order": {"agree": 15, "disagree": 0}, "mean_difference": 0.327, "mean_absolute_difference_as_percent_of_the_mean_size": 10.7, "mean_absolute_difference_in_changes_between_members_as_percent_of_their_mean_size": 5.9}, "RPBE against r²SCAN": {"on_each_member's_sign": {"agree": 6, "disagree": 0}, "on_each_pair's_order": {"agree": 15, "disagree": 0}, "mean_difference": 0.198, "mean_absolute_difference_as_percent_of_the_mean_size": 9.7, "mean_absolute_difference_in_changes_between_members_as_percent_of_their_mean_size": 8.2}}}]}